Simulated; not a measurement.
{"formula": "CuScZrSe4", "space_group": "Imma", "property": "Seebeck coefficient against doping and temperature", "of": {"carriers": "holes"}, "method": {"name": "Boltzmann equation at a constant relaxation time, on r²SCAN's bands with spin–orbit coupling", "program": "The DFT code and BoltzTraP2 26.3.1", "known_error": "In our tests on six undoped semimetals at 300 K, it had the wrong sign in four, and missed the measured coefficients by 9 to 177 μV/K. In later tests with the DFT code on ScAs and WSi₂, whose bands overlap by over 1 eV, it had the right signs, and missed their small coefficients by up to 7 μV/K. In our tests on 18 doped crystals with gaps under 1 eV in r²SCAN, it missed 76 measured coefficients by 24 μV/K in the median, and nine in ten by under 100."}, "notes": ["BoltzTraP2 interpolated the bands from 137 k-points that symmetry leaves distinct, and misses further points near the edges by about 2 meV.", "Each mass is that of one parabolic band with as many holes and the same conductivity or Seebeck coefficient. Those are of the holes alone, and count the undoped crystal's own among them.", "The values without an axis are for grains of all orientations side by side.", "While one sign of carrier conducts, the coefficient depends on how the relaxation time changes with energy, and not on its length. The second set of values has scattering in proportion to the density of states, which in doped crystals missed measurements by more, nearly always falling short, and sometimes had the wrong sign. Among undoped semimetals it had the measured sign in CoSi, NbP, NbAs, TaAs and ScAs, but on r²SCAN's bands not in Fe₂VAl.", "Doping only moves the Fermi level in the static crystal's bands, which is crude at 10²¹ per cm³. Phonon drag and polarons are left out, and whether the crystal can be so doped or so heated isn't calculated.", "The remaining notes are on the crystal's structure and ground state.", "r²SCAN puts Cu's and Ag's filled d levels too high, so such a compound's gap is typically 0.6 to 1.1 eV too narrow, and can close."], "caution": "Some of these results are doubtful; see the notes after them.", "values": {"net_doping_per_cm3": [1e+18, 1e+19, 1e+20, 1e+21], "seebeck_coefficient_microvolt_per_K": {"300 K": [-11, 28, 99, 41], "600 K": [1, 21, 134, 79], "900 K": [3, 15, 107, 107]}, "seebeck_coefficient_with_scattering_by_density_of_states_microvolt_per_K": {"300 K": [-43, -23, 21, 14], "600 K": [-55, -50, 3, 26], "900 K": [-47, -45, -23, 33]}, "seebeck_coefficient_by_axis_microvolt_per_K": {"a": {"300 K": [30, 59, 90, 42], "600 K": [17, 38, 133, 81], "900 K": [-7, 6, 105, 110]}, "b": {"300 K": [-54, -13, 107, 41], "600 K": [-31, -12, 124, 77], "900 K": [-20, -10, 85, 104]}, "c": {"300 K": [-7, 36, 103, 41], "600 K": [23, 43, 143, 79], "900 K": [44, 55, 132, 108]}}, "conductivity_over_relaxation_time_1e18_per_ohm_m_s": {"300 K": [1.5, 1.6, 4.4, 34], "600 K": [3.3, 3.3, 4.9, 34], "900 K": [5.7, 5.7, 6.6, 32]}, "conductivity_over_relaxation_time_by_axis_1e18_per_ohm_m_s": {"a": {"300 K": [1.6, 1.7, 4.8, 34], "600 K": [3.1, 3.2, 5.1, 34], "900 K": [5.7, 5.7, 6.7, 32]}, "b": {"300 K": [1.7, 1.6, 4.1, 34], "600 K": [3.7, 3.6, 4.9, 33], "900 K": [6.4, 6.4, 6.9, 31]}, "c": {"300 K": [1.4, 1.4, 4.3, 35], "600 K": [3.0, 3.0, 4.8, 34], "900 K": [5.0, 5.0, 6.3, 32]}}, "undoped_seebeck_coefficient_microvolt_per_K": {"300 K": -16, "600 K": -1, "900 K": 2}, "undoped_seebeck_coefficient_with_scattering_by_density_of_states_microvolt_per_K": {"300 K": -45, "600 K": -55, "900 K": -47}, "undoped_seebeck_coefficient_by_axis_microvolt_per_K": {"a": {"300 K": 26, "600 K": 15, "900 K": -8}, "b": {"300 K": -57, "600 K": -33, "900 K": -21}, "c": {"300 K": -12, "600 K": 21, "900 K": 43}}, "undoped_conductivity_over_relaxation_time_1e18_per_ohm_m_s": {"300 K": 1.5, "600 K": 3.3, "900 K": 5.7}, "undoped_conductivity_over_relaxation_time_by_axis_1e18_per_ohm_m_s": {"a": {"300 K": 1.5, "600 K": 3.1, "900 K": 5.7}, "b": {"300 K": 1.7, "600 K": 3.7, "900 K": 6.4}, "c": {"300 K": 1.4, "600 K": 3.0, "900 K": 5.0}}, "undoped_carriers_of_each_sign_per_cm3": {"300 K": 1.2e+19, "600 K": 3e+19, "900 K": 6.2e+19}, "fermi_level_below_the_valence_band_top_eV": {"300 K": [0.01, 0.02, 0.11, 0.34], "600 K": [0.0, 0.01, 0.08, 0.33], "900 K": [-0.02, -0.01, 0.05, 0.31]}, "conductivity_mass_in_electron_masses": {"300 K": [0.52, 0.53, 0.65, 0.82], "600 K": [0.64, 0.64, 0.69, 0.84], "900 K": [0.73, 0.73, 0.75, 0.89]}, "seebeck_mass_in_electron_masses": {"300 K": [0.54, 0.55, 0.81, 1.4], "600 K": [0.81, 0.82, 0.95, 1.4], "900 K": [1.0, 1.0, 1.1, 1.3]}, "highest_power_factor_over_relaxation_time_1e10_W_per_m_K2_s": {"300 K": 5.9, "600 K": 21, "900 K": 37}, "doping_at_that_power_factor_per_cm3": {"300 K": 8e+20, "600 K": 8e+20, "900 K": 9e+20}, "seebeck_coefficient_at_that_power_factor_microvolt_per_K": {"300 K": 47, "600 K": 87, "900 K": 113}, "with_a_coefficient_of_at_least_100_microvolt_per_K": {"highest_power_factor_over_relaxation_time_1e10_W_per_m_K2_s": {"300 K": 4.2, "600 K": 21}, "doping_at_that_power_factor_per_cm3": {"300 K": 9e+19, "600 K": 6e+20}, "seebeck_coefficient_at_that_power_factor_microvolt_per_K": {"300 K": 100, "600 K": 101}}, "overlap_of_these_bands_eV": 0.05}, "structure": {"cell": {"a": 7.717, "b": 7.732, "c": 10.929}, "sites": [["Cu", "4e", 0, 0.25, 0.6205], ["Sc", "4a", 0, 0, 0], ["Zr", "4c", 0.25, 0.25, 0.25], ["Se", "8h", 0, 0.0046, 0.2488], ["Se", "8i", 0.2437, 0.25, 0.0044]], "relaxed_in": "r²SCAN", "starting_structure": "a calculated one from the Alexandria database"}, "ground_state": {"method": "r²SCAN", "program": "dft", "energy_above_hull_meV_per_atom": 0, "magnetic_order": "none"}, "notes_on_the_results": {"notes": ["The undoped crystal's own electrons and holes change the coefficient by 10 μV/K or more up to 10¹⁹ per cm³ at 300 K, up to 10²⁰ at 600 K and up to 10²⁰ at 900 K, and the second set's often at heavier doping and lower temperature too. Those values, of which some even have their sign reversed, hang on the overlap, and on giving electrons and holes the same relaxation time. r²SCAN can close a real gap. HSE06 gives these bands a gap of 0.31 eV.", "The bands have an overlap of 0.05 eV, against a gap or overlap of under 0.05 eV without spin–orbit coupling. A narrow gap or an overlap can change much with the method, and these results with it.", "Within 0.3 eV of their top, the valence bands have maxima at Γ (one valley), at a point near k = (0.08, 0, 0) (2 valleys, 0.12 eV lower) and at Γ (one valley, 0.24 eV lower). Here k is in the reciprocal axes of the conventional cell. Valleys with a barrier of under 15 meV between them count as one.", "If the real crystal has a gap, even HSE06 may leave it too narrow or closed, since the structure was relaxed without one, which can move the bonds that set it.", "The undoped values hang on the overlap, and the coefficient above all on the assumption that electrons and holes have the same relaxation time. At 900 K the two sets disagree even in its sign, so the bands alone don't settle it.", "The highest power factor is sought among the dopings of 10¹⁷ to 10²¹ per cm³ that give the coefficient the carriers' own sign, and leave the Fermi level within 0.5 eV of the overlap. At 300 and 600 K its coefficient is under 100 μV/K in size, so the carriers' own conduction of heat would leave a poor thermoelectric."]}, "run_times": {"this_property": ["r²SCAN+SOC single point with band energies, 4 runs (14 atoms, 192 k-points): from 38 s (bands at 6 k-points) to 77 s (bands at 49 k-points) on 16 vCPUs, summing to 3.6 min.", "BoltzTraP2, band interpolation and Boltzmann transport (14 atoms, 10 bands, 137 irreducible k-points): 5 s on 4 vCPUs (AMD EPYC).", "BoltzTraP2, band interpolation and search for valleys (14 atoms, 10 bands, 137 irreducible k-points): 5 s on 4 vCPUs (AMD EPYC).", "Together these used 59 vCPU-minutes."]}}